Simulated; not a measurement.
{"formula": "Fr2FeTe2", "space_group": "Ibam", "property": "altermagnetism and spin splitting", "method": {"name": "r²SCAN+rVV10", "program": "dft", "known_error": "Its classing of a given order agreed with a second analysis for all 137 antiferromagnets in our tests, so it is as sure as the calculated order and structure."}, "notes": ["These values belong to the calculated collinear order, which may well not be the real one, and another order would have others.", "The values leave out spin–orbit coupling.", "The remaining notes are on the crystal's structure and ground state.", "Nearly all the compounds of Fr from which the hull is built are copies of like elements' compounds, so a missing competing phase is likelier than usual.", "r²SCAN's large moments can open a gap in a chalcogenide or pnictide of Fe, Co or Ni that is really a metal, as FeSe is, though a real gap may also be over twice as wide.", "r²SCAN+rVV10 can choose the wrong magnetic order, or give one to a crystal that really has none.", "r²SCAN puts the magnetic metals Cr, Fe and Co too low in energy beside many of their compounds, so this crystal's energy above the hull may be too high."], "caution": "The crystal's structure or ground state is in some doubt; see the notes after the results.", "structure": {"cell": {"a": 7.986, "b": 15.436, "c": 6.964}, "sites": [["Fr", "8j", 0.167, 0.3522, 0], ["Fe", "4a", 0, 0, 0.25], ["Te", "8j", 0.1749, 0.0955, 0]], "relaxed_in": "r²SCAN+rVV10", "starting_structure": "a guess, made by putting other elements into another crystal's structure, with its cell estimated from like compounds, by learned potentials and a fit to DFT's volumes"}, "values": {"is_altermagnet": false, "largest_spin_moment_within_a_sphere_μB": 3.4}, "ground_state": {"method": "r²SCAN+rVV10", "program": "dft", "energy_above_hull_meV_per_atom": 45, "magnetic_order": "antiferromagnetic", "kind_of_order_is_decided_in_this_method": false}, "notes_on_the_results": {"notes": ["In the calculated order, spins are parallel out to 7.99 Å, and opposed in all of the Fe–Fe pairs at 8.69 Å and in none at 8.71 Å. The real crystal's pattern can be another.", "It isn't an altermagnet, since a translation takes one spin's atoms to the other's, which makes the two spins' bands the same at every k-point. None of the orders that were searched is one.", "The remaining notes are on the crystal's structure and ground state.", "The magnetic order is undecided, since the lowest states are too close to rank with confidence."]}}